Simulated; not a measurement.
{"formula": "CaMg4Au2", "space_group": "P4_2/mnm", "property": "optical response and colour of a metal", "method": {"name": "r²SCAN", "program": "dft", "known_error": "In our tests on 21 metals, its reflectance near 633 nm missed the measured one by 4 percentage points in the median, but by 19 to 28 in copper, TiN and AuAl₂, and in an earlier test by 38 in VN."}, "notes": ["The spectrum is that of independent particles, without local fields or spin–orbit coupling. The free electrons' damping isn't calculated, but taken as 0.1 eV. The transitions between bands are smeared by 0.1 eV, and their lifetimes, which would smooth peaks and dips, are left out.", "A reflectance is a flat surface's at normal incidence, and the colour is that of its mirror reflection in daylight. They and ε are means over polarisations. The film is free-standing and has that mean ε, and the sunlight is AM1.5G. The sphere is far smaller than the wavelength, and a value for a range is a mean over photon energy.", "r²SCAN puts the filled d bands of Au too high, so any transitions from them begin too low, in a true metal by some tenths of an eV.", "The lowest plasmon is taken as the first energy at which ε₁ rises through zero with an ε₂ under 2, or under 5 if that zero is sharp. The strongest peak of energy loss can lie far higher. Over 8 eV ε₁ often grazes zero, so the plasmon can be many eV wide, and another zero could have counted. Its energy hasn't been tested against measurement."], "structure": {"cell": {"a": 8.31, "c": 4.445}, "sites": [["Ca", "2a", 0, 0, 0], ["Mg", "8i", 0.1627, 0.5882, 0], ["Au", "4f", 0.2777, 0.2777, 0]], "relaxed_in": "r²SCAN", "starting_structure": "a calculated one from the Alexandria database"}, "values": {"unscreened_plasma_energy_of_free_electrons_eV": 5.03, "least_unscreened_plasma_energy_over_polarisations_eV": 4.55, "polarisation_of_plasmon_and_onset": "along c", "lowest_plasmon_eV": 9.14, "interband_onset_eV": null, "reflectance_percent": {"450 nm": 76, "550 nm": 78, "633 nm": 78, "650 nm": 79}, "permittivity_at_633_nm": {"ε1": -20, "ε2": 15}, "interband_ε2": {"0.5 eV": 67, "0.75 eV": 81, "1 eV": 57, "1.25 eV": 30, "1.5 eV": 26, "2 eV": 14, "3 eV": 4.9, "5 eV": 3.6}, "plasmonic_quality_−ε1/ε2_at_633_nm": 1.3, "colour_CIELAB": {"L*": 91, "a*": -2, "b*": 2, "C*": 3}, "sunlight_absorbed_by_an_opaque_piece_percent": 23, "daylight_through_a_10_nm_film_percent": 28, "width_of_hyperbolic_range_eV": 0.0, "absorption_of_a_small_sphere_in_water_um2_per_um3": {"400 to 700 nm": 17, "700 to 1350 nm": 3.1}, "mean_interband_ε2_from_800_to_2500_nm": 53}, "ground_state": {"method": "r²SCAN", "program": "dft", "energy_above_hull_meV_per_atom": 19, "magnetic_order": "none"}, "notes_on_the_results": {"notes": ["The free electrons' plasma energy is 5.03 eV (4.5 across c and 5.9 along c). The plasmon is given for light polarised along c, where the crystal conducts best. With the transitions between bands, the lowest plasmon lies at 9.14 eV, where that polarisation's ε₁ rises through zero and ε₂, with the free electrons' part, is 1.1.", "Up to 8 eV, the mean ε₂ of the transitions between bands has a local peak of 4.0 at 5.2 eV. For light polarised along c, the ε₂ of the transitions between bands is already over 1 at 0.3 eV, the lowest energy that is looked at, so no onset is given. A clear window, in which it stays under 1 just above the plasmon, is looked for only where the plasmon lies under 5 eV.", "At 633 nm, depending on the polarisation, it reflects 76% across c and 84% along c, a contrast of 8 points.", "Between 0.5 and 5 eV, a small sphere of it in water absorbs with its most prominent peak at 4.12 eV, where its cross-section for each volume is 198 μm² per μm³ and ε is −3.3 + 2.1i for the polarisation that absorbs most. The sphere's plasmon needs ε₁ near −3.5 and a small ε₂."]}, "run_times": {"this_property": ["r²SCAN single point with independent-particle optics (14 atoms, 192 k-points, 96-point k-mesh for the optics, 187 bands, k·p interpolation between the k-points): 81 s on 4 vCPUs (Intel Xeon 6975P-C)."]}}